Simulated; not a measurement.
{"defect": "a dangling bond on Si, backed by three Si (a centre of the Pb family)", "passivant": "OH", "place": "1.0 Å into the Si₀.₇₅Ge₀.₂₅ from interface 1, strained Si₀.₇₅Ge₀.₂₅(110) under SiO₂", "stack": "SiO₂ on strained Si₀.₇₅Ge₀.₂₅(110)", "series": ["one dangling bond's passivants (at H121, a dangling bond on Si, backed by three Si (a centre of the Pb family)) in a stack of SiO₂ on strained Si₀.₇₅Ge₀.₂₅(110), by the passivant", "OH on the dangling bonds in a stack of SiO₂ on strained Si₀.₇₅Ge₀.₂₅(110)"], "model": "The clean cell has 231 atoms and is 10.9 × 11.5 Å in the plane. It repeats 19 Å of Si₀.₇₅Ge₀.₂₅ and 12 Å of amorphous SiO₂, with no vacuum. In the plane the Si₀.₇₅Ge₀.₂₅ has r²SCAN's lattice constant of Si (a = 5.444 Å). The alloy has its share of Ge in each plane, at random, but its atoms that bond to the film's anions are all Si, and so are those that bear H. Its band edges are those of a 16-atom cell, which in r²SCAN lay within 0.06 eV (about 10% of the gap) of the mean of six random 64-atom ones. The film is one small, fully bonded network of about 2.3 g/cm³, which stands in for the glass. The channel's atoms with one, two and three bonds to O number 10, 1 and 0 at interface 1, and 10, 0 and 0 at interface 2. The cell has the bonds of a model of SiO₂ on Si(110). That is one of 48 networks that were annealed by switching bonds under a model of springs, with six H atoms on chosen sorts of site. The learned potential PET-MAD relaxed the lowest, and r²SCAN chose among eight for a low energy, a clean gap, a small field in the channel and a usual density. The cell was aged until 47 anneals and pushes with PET-MAD proposed nothing that r²SCAN put 0.01 eV lower. r²SCAN then relaxed its atoms and its period. A real interface has many local structures, and this is only one.", "method": "Plane-wave PAW DFT in our DFT code, with waves that fade out about a cutoff of 510 eV and end at 561, the one k-point (¼, ¼, ¼) and 0.01 eV of Gaussian smearing. The meta-GGA r²SCAN and the screened hybrid HSE06 each relaxed all the atoms, at a fixed lattice. The learned potential PET-MAD, which knows no charge, relaxed 10 starts of the bare defect and 50 with the passivant, and proposed their forms. Rough neutral single points, and then the relaxed states' orbitals, suggested which charges could be stable with the Fermi level between about -1.6 and 2.5 eV on HSE06's scale below. No charge past ±4 was tried, nor past ±2 in a cell that differs from the clean one only by an O atom or an added H. r²SCAN relaxed the likeliest forms, and any that were built by rule, with the charge +1, 0 or −1 when bare and 0 with the passivant. In each charge that the passivated one held, it also relaxed any new form among the lowest two that another learned potential found from those forms and 32 or more distortions. For the passivated defect that search had two rounds, whose starts and forms are counted together, repeats included. The second had more and other distortions, and handed up to twice as many forms to r²SCAN. HSE06 relaxed the lowest of them, and further starts. Each charge's lowest state was then solved again with a free spin and a search for lower electronic states. A charge counts only if it stays at the defect, and its periodic images are removed by this study's own solution of Komsa and Pasquarello's model for layered dielectrics. The single points are only of the charges that HSE06 holds. So small a cell can't show a shallow level. A layer's band edges are calculated apart, in the same functional on a k-mesh, and lined up by the potential at its inner atoms. They are the bulk material's, and lack a thin layer's confinement, though a monolayer's are those of the lone sheet. A crystal's have r²SCAN's shift from spin–orbit coupling, which nothing else has, and a glass's lie in the tails of its bands. No energy has vibrations or temperature.", "known_errors": "Against 10 measured activation energies of H₂'s reaction with dangling bonds and of the H's loss, with zero-point terms, HSE06 was 0.35 eV off on average (16% of their size). That missed our marks, but beat predicting no change between like cases. The others' mean misses were: HISS 0.36 eV (17%), r²SCAN 0.39 eV (18%). At the Si and Ge of a channel, its barriers counted from H₂ in the gas were on average 0.33 eV too low (21%), and its energies to free an H atom 0.48 eV too high (18%). Some of the measured barriers count from H₂ dissolved in the oxide, which could move that first error by 0.1 eV (6%) either way. Those are all in Si, SiGe, SiC or SiO₂, and no other material's, passivant's or step's energy was checked. r²SCAN's anharmonic X–H stretches were on average 2.6% from 12 measured ones, some of them on free surfaces. That failed our check, as it did no better between like cases than predicting no change. Against 10 measured levels of dangling bonds at Si and SiC under SiO₂, HSE06 was 0.58 eV off on average (28% of the gap). That failed our check, as it did no better between like cases than predicting no change. On Si its +1/0 levels were on average 0.31 eV too low (28%), and its 0/−1 levels 0.13 eV too high (12%). On SiC those of a C adatom over a second-layer C, which may not be the measured centre, were 2.01 eV too high (62%). Against 46 measured levels of main-group defects in bulk crystals, placed in the middle of such stacks' channels, HSE06 gave a value for 43, and was 0.13 eV off on average (7% of the gap). That missed our marks, but beat predicting no change between like cases. Against 24 measured levels of transition metals placed likewise, HSE06 was 0.18 eV off on average (13% of the gap). That passed our check. Against 9 measured levels in insulators, which are less surely assigned, HSE06 gave a value for 7, and was 0.54 eV off on average (8% of the insulator's calculated gap), mostly too low. That missed our marks, but beat predicting no change between like cases. Against 36 measured valence offsets at insulators, HSE06 was 0.73 eV off on average (36% of their size), mostly too low. That missed our marks, but beat predicting no change between like cases. HSE06's isotropic hyperfine couplings were a median of 22% from 9 measured ones. That missed our marks, but beat predicting no change between like cases. A 4×4 k-mesh moved r²SCAN's formation energies of seven defects by up to 0.03 eV (about 1%) in a stack on Si that is 12 Å wide, and a Si vacancy's by 0.18 eV (about 5%) in one of 11 Å. The search for forms had one round unless the method says two, and it can miss a lower one, above all in a glass. After one round, a harder search put some charge over 0.1 eV lower in r²SCAN in 18 of 70 random defects, by 0.55 eV on average (19% of those formation energies) and up to 1.3. After two, a third round did so in 8 of 50 others, by 0.47 eV on average (23% of those formation energies) and up to 1.0. A state with fewer than two unpaired electrons had our DFT code's light search for lower electronic states, and its standard one lowered none of 180 such states. In 139 defects, VASP's r²SCAN levels on the same structures differed by 0.02 eV on average (0.8% of the first layer's HSE06 gap). In 73 cases drawn at random, a wider search from another seed found a passivated form over 0.1 eV lower in r²SCAN for 21, by up to 3.44 eV (74% of its binding energy). In 69 cases, VASP's r²SCAN binding energy on the same structures differed by 0.03 eV on average (0.5%).", "notes": ["The stack was built round an H atom at this site, so a larger passivant may have less room than one that was there as the insulator grew.", "In each charge the search preferred forms in which the passivant stays as a cap on that atom. One with other bonds can be lower.", "Bare: At a level outside the gap of Si₀.₇₅Ge₀.₂₅, one of the two charges would in time give its carrier to those bands. It stays at the defect here, since this thin cell's gap is wider or its own atoms hold it.", "With the passivant: No other charge was run, as no form had an orbital at the defect that could take one in that range. This cell can't show a shallow level.", "With the passivant: The defect may have further levels in its own layer's wider gap, since a charge whose orbital lies in the bands of Si₀.₇₅Ge₀.₂₅ can't be kept on it here.", "With the passivant: In charge 0 it lies 0.2 Å into the amorphous SiO₂ from interface 1, strained Si₀.₇₅Ge₀.₂₅(110) under SiO₂."], "conventions": "Edges, levels and orbitals count from each functional's own valence edge of Si₀.₇₅Ge₀.₂₅, where that layer comes nearest to the bare defect. A built-in field makes that edge vary with depth, which moves any energy that changes the charge. A binding energy is what it takes to remove the passivant, and a reaction energy is negative where passivation gives energy off. An energy at an edge or at mid-gap has the Fermi level there in Si₀.₇₅Ge₀.₂₅, and each defect in its lowest held charge. Atoms keep their numbers in the clean stack, added ones follow those, and z runs across the layers. Each near atom is at its periodic image nearest the defect, so a bond may cross the cell's edge. An IAO charge is an atom's charge in our DFT code's intrinsic atomic orbitals.", "band_edges_eV": {"HSE06": {"Si₀.₇₅Ge₀.₂₅": {"valence": 0.0, "conduction": 0.9}, "amorphous SiO₂": {"valence": -3.81, "conduction": 3.66}}, "HISS": {"Si₀.₇₅Ge₀.₂₅": {"valence": 0.0, "conduction": 1.16}, "amorphous SiO₂": {"valence": -4.32, "conduction": 4.23}}, "TASK": {"Si₀.₇₅Ge₀.₂₅": {"valence": 0.0, "conduction": 0.82}, "amorphous SiO₂": {"valence": -3.56, "conduction": 4.94}}, "r²SCAN": {"Si₀.₇₅Ge₀.₂₅": {"valence": 0.0, "conduction": 0.55}, "amorphous SiO₂": {"valence": -3.21, "conduction": 3.16}}, "G₀W₀ from HSE06, in the bulk crystal, on HSE06's scale, with no like correction to the defect's levels": {"known_error": "G₀W₀'s edges aren't shown to be better than the hybrids'. It has no vertex terms or vibrations, its gap of Si is 1.41 eV, or 26% over the 1.12 measured at room temperature, and a start from r²SCAN made seven crystals' gaps 6 to 15% narrower.", "Si₀.₇₅Ge₀.₂₅": {"valence": -0.55, "conduction": 0.61}}}, "binding_energy_eV": {"against a free OH radical": {"with both in charge 0": {"HSE06": 4.57, "HISS": 4.64, "r²SCAN": 4.66}, "at the valence edge": {"HSE06": 4.57, "HISS": 4.64, "r²SCAN": 4.66}, "at mid-gap": {"HSE06": 4.57, "HISS": 4.64, "r²SCAN": 4.66}, "at the conduction edge": {"HSE06": 4.32, "HISS": 4.45, "r²SCAN": 4.52}}}, "reaction_energy_at_mid-gap_eV": {"exchanging atoms with O₂ molecules and H₂ molecules": {"HSE06": -4.18, "HISS": -4.42, "r²SCAN": -4.21}, "from H₂O, giving off 1/2 H₂": {"HSE06": -1.56, "HISS": -1.66, "r²SCAN": -1.73}}, "effect on the gap of Si₀.₇₅Ge₀.₂₅": {"bare, it has a deep level in the gap; with the passivant, it is neutral across the gap": ["HSE06", "HISS", "r²SCAN"]}, "lowest_held_charges_as_the_Fermi_level_rises_through_that_gap": {"bare": {"HSE06": ["0", "−1"], "HISS": ["0", "−1"], "TASK": ["0", "−1"], "r²SCAN": ["0", "−1"]}, "passivated": {"HSE06": ["0"], "HISS": ["0"], "r²SCAN": ["0"]}}, "charge_transition_levels_eV": {"bare": {"+1/0": {"HSE06": -0.16, "HISS": -0.1, "TASK": -0.45, "r²SCAN": -0.32}, "0/−1": {"HSE06": 0.64, "HISS": 0.97, "TASK": 0.39, "r²SCAN": 0.41}}, "passivated": "No deep level was found."}, "agreement_of_the_functionals": {"spread_of_the_binding_energy_at_mid-gap": "0.09 eV, or 2% of HSE06's binding energy", "all_give_the_reaction_with_the_elements_one_sign": true, "all_give_one_effect_on_the_gap": true}, "bare_at_mid-gap_in_HSE06": [{"charge": "0", "net_spin_moment_mu_B": 1, "atoms": [{"atom": "Si110", "bonds_angstrom": {"Si120": 2.324, "Si111": 2.335, "Si99": 2.339}, "bond_angles_degrees": [110.1, 111.2, 112.5], "iao_charge": -0.1, "iao_charge_in_the_clean_stack": 0.02}], "largest_move_of_a_host_atom_angstrom": {"within 5 Å": 0.07, "beyond": 0.01}, "hirshfeld_spins": {"Si110": 0.57}, "hyperfine_couplings_MHz": [{"atom": "Si110", "isotope": "Si-29", "isotropic": -248.7, "principal_values": [-385.0, -181.1, -180.0]}, {"atom": "Si98", "isotope": "Si-29", "isotropic": -34.4, "principal_values": [-44.4, -30.1, -28.7]}, {"atom": "Si102", "isotope": "Si-29", "isotropic": -27.4, "principal_values": [-37.2, -23.0, -21.8]}, {"atom": "Si111", "isotope": "Si-29", "isotropic": 8.2, "principal_values": [0.9, 11.2, 12.7]}], "localised_orbitals": [{"eV": 1.01, "spin": "down", "filling": 0.0, "share_on_the_near_atoms": 0.74, "largest_shares": {"Si110": 0.4}}], "included_correction_for_periodic_images_eV": 0.0}], "passivated_in_HSE06": [{"charge": "0", "net_spin_moment_mu_B": 0, "atoms": [{"atom": "O232", "bonds_angstrom": {"H233": 0.962, "Si110": 1.652}, "bond_angles_degrees": [121.1], "iao_charge": -0.83}, {"atom": "H233", "bonds_angstrom": {"O232": 0.962}, "iao_charge": 0.4}, {"atom": "Si110", "bonds_angstrom": {"O232": 1.652, "Si120": 2.346, "Si111": 2.349, "Si99": 2.37}, "bond_angles_degrees": [105.4, 108.0, 108.4, 110.8, 111.8, 112.2], "iao_charge": 0.52, "iao_charge_in_the_clean_stack": 0.02}], "new_bonds_angstrom": {"Si110–O232": 1.65, "O232–H233": 0.96}, "largest_move_of_a_host_atom_angstrom": {"within 5 Å": 0.08, "beyond": 0.05}, "included_correction_for_periodic_images_eV": 0.0, "near_atoms_angstrom": {"O232": [-0.45, 0.06, 0.12], "H233": [-0.16, -0.13, 1.02], "Si110": [0.62, 0.07, -1.14], "Si111": [1.96, -1.86, -1.17], "Si120": [1.95, 2.01, -1.14], "Si99": [-0.71, 0.08, -3.1], "O223": [-0.43, 0.03, 3.16], "O227": [-0.4, -3.35, 0.37], "O186": [-2.52, 2.29, 0.14], "O197": [-2.71, -2.1, 0.27], "O170": [2.92, -1.92, 0.17], "O179": [2.89, 2.02, 0.22], "O182": [-1.01, 2.45, 2.33], "Si154": [-1.75, -2.99, 1.2], "O222": [-1.54, -2.16, 2.56], "Si136": [-0.16, 1.62, 3.38], "Si157": [-1.61, 3.26, 1.07], "Si115": [0.49, -3.67, -1.0], "O229": [1.44, 1.88, 3.21], "Si119": [-3.32, 2.11, -1.29], "Si156": [-1.43, -1.1, 3.77]}}], "hydrogen's_vibrations_in_r²SCAN": {"charge": "0", "stretches_with_only_that_bond's_atoms_moving_per_cm": [{"bond": "O232–H233", "length_angstrom": 0.966, "with_H": {"harmonic": 3729, "anharmonic_fundamental": 3536}, "with_D": {"harmonic": 2715, "anharmonic_fundamental": 2612}}]}, "run_times": ["r²SCAN relaxation in our DFT code, 4 runs (230 to 231 atoms): 51 to 196 s each on 16 vCPUs (AMD EPYC, Intel Xeon).", "search of the defect's forms with the learned potential PET-MAD, 3 runs (230 to 232 atoms): 161 to 283 s each on 16 vCPUs (AMD EPYC, Intel Xeon).", "r²SCAN single point with a search for lower states in our DFT code, 4 runs (230 to 231 atoms): 142 to 342 s each on 16 vCPUs (AMD EPYC).", "r²SCAN rough single points on the proposed forms in our DFT code, 5 runs (230 to 232 atoms): 33 to 125 s each on 16 vCPUs (AMD EPYC, Intel Xeon, Intel Xeon 6975P-C).", "HSE06 relaxation in our DFT code (231 atoms): 279 s on 16 vCPUs (AMD EPYC).", "HSE06 single point with a search for lower states in our DFT code, 4 runs (230 to 231 atoms): 30 to 44 s each on one H200.", "HSE06 relaxation in our DFT code, 3 runs (230 atoms): 17 to 22 s each on one H200.", "HISS single point with a search for lower states in our DFT code, 4 runs (230 to 231 atoms): 48 to 68 s each on one H200.", "TASK single point with a search for lower states in our DFT code, 4 runs (230 to 231 atoms): 124 to 371 s each on 16 vCPUs (AMD EPYC, Intel Xeon).", "r²SCAN relaxation in our DFT code, 7 runs (232 atoms): 11 to 13 s each on one H100.", "relaxations with a learned potential, and not DFT, 2 runs (232 atoms): 3 to 12 s each on one shared H100.", "r²SCAN single point with a search for lower states in our DFT code (232 atoms): 11 s on one H100.", "HSE06 relaxation in our DFT code (232 atoms): 16 s on one H100.", "HSE06 single point with a search for lower states in our DFT code (232 atoms): 34 s on one H100.", "HISS single point with a search for lower states in our DFT code (232 atoms): 48 s on one H100.", "r²SCAN displacements of hydrogen in our DFT code (232 atoms): 413 s on 16 vCPUs (AMD EPYC 9755)."]}